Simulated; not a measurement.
{"formula": "TiFeCoZn", "space_group": "Pmmm", "property": "orbital make-up of the electronic states", "method": {"name": "r²SCAN, with Löwdin's projections of the states", "program": "our DFT code", "known_error": "In our tests on 61 crystals, our DFT code and VASP agreed within 0.05 eV on a centre and 1 point on a share nine times in ten, but another choice of orbitals often changes a share by 10 to 60% of itself, and typically moves a centre by 0.1 eV, or by 0.3 for an early metal's d and 0.7 for a metal's p."}, "notes": ["Our DFT code projects the states on free atoms' orbitals, made orthogonal by Löwdin's method, and our own script averages over energy, so counts and shares are approximate.", "A shell's centre is the mean energy of the middle 80% of its filled states, over all its element's atoms, and its marks are the means around their 10% and 90% points. Its count includes its share of the bonds, so a formally empty shell has one too.", "In our tests against measurement (in arXiv:1505.05245 and arXiv:2007.11150), r²SCAN put the d states of Zn and Cd 1.6 to 3.2 eV too high.", "Energies are from the Fermi level, and states are counted down to −12 eV, or −17 for Ti 3d and Zn 3d. A shell may have gaps between its marks, so its centre is a mean and needn't be a level. Weight in a distant band can pull a mark far out, and the centre too.", "Densities of states are of both spins, and are converged to about 5%, except beside narrow peaks and in dips. Those at the Fermi level are averaged over about 0.1 eV, so beside a steep edge they take in its tail.", "The rest of the states lies in shells that aren't named, such as most elements' outer s, or in no orbital, as between the atoms. Most metals' empty p shells aren't projected on, so their neighbours' counts and shares take in part of that weight.", "The remaining notes are on the crystal's structure and ground state.", "r²SCAN puts the magnetic metals Cr, Fe and Co too low in energy beside many of their compounds, so one that has been made can seem unstable, most of all where that element is among its competing phases.", "r²SCAN can give a metal moments that are too large, or that the real one lacks, and can choose the wrong order."], "structure": {"cell": {"a": 3.203, "b": 4.039, "c": 3.917}, "sites": [["Ti", "1a", 0, 0, 0], ["Fe", "1f", 0.5, 0.5, 0], ["Co", "1d", 0.5, 0, 0.5], ["Zn", "1g", 0, 0.5, 0.5]], "relaxed_in": "r²SCAN", "starting_structure": "a calculated one from the Alexandria database"}, "values": {"filled_shells": {"Ti 3d": {"electrons_per_atom": 3.1, "centre_eV": -2.08, "lower_mark_eV": -4.5, "upper_mark_eV": -0.5}, "Fe 3d": {"electrons_per_atom": 6.8, "centre_eV": -2.51, "lower_mark_eV": -4.1, "upper_mark_eV": -0.8}, "Co 3d": {"electrons_per_atom": 7.9, "centre_eV": -2.22, "lower_mark_eV": -3.7, "upper_mark_eV": -0.8}, "Zn 3d": {"electrons_per_atom": 9.9, "centre_eV": -7.3, "lower_mark_eV": -7.5, "upper_mark_eV": -6.9}}, "states_at_the_fermi_level_per_eV_per_atom": 0.29, "mean_states_per_eV_per_atom_in_ranges_from_the_fermi_level": {"−1.5 to 0 eV": 0.96, "−0.3 to 0 eV": 0.46, "0 to 0.3 eV": 0.34, "0 to 1.5 eV": 0.74}, "shares_at_the_fermi_level_percent": {"Fe 3d": 38, "Ti 3d": 21, "Co 3d": 21, "Zn 3d": 1, "the rest": 20}, "states_at_the_fermi_level_per_eV_per_atom_of_its_element": {"Ti 3d": 0.24, "Fe 3d": 0.44, "Co 3d": 0.24, "Zn 3d": 0.009}}, "ground_state": {"method": "r²SCAN", "program": "our DFT code", "energy_above_hull_meV_per_atom": 169, "magnetic_order": "antiferromagnetic"}, "notes_on_the_results": {"notes": ["Within 1.5 eV of the Fermi level the density of states, per eV and atom and averaged over about 0.1 eV, is highest (1.43) at −0.95 eV. Within 1.5 eV of the Fermi level it is lowest (0.27) at +0.05 eV."]}, "run_times": {"this_property": ["Our DFT code, r²SCAN single point with density of states (8 atoms, 486 k-points, 2,720-point k-mesh for the density of states, spin-polarised): 32 s on 16 vCPUs (Intel Xeon)."]}}